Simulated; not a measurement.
{"formula": "Rb2Pt(SeO3)2", "space_group": "C2/m", "property": "refractive index and optical absorption", "method": {"name": "r²SCAN+rVV10 by independent particles, moved to HSE06's gap, without excitons, local fields, phonons or spin–orbit coupling", "program": "dft", "known_error": "In our tests on 54 crystals with direct gaps over 1.2 eV, it missed the refractive index measured below the gap by 3% on average, while Abbe numbers were about a quarter too high, and absorption near the edge was often only half the measured."}, "notes": ["If p, d or f levels of Pt form a band edge, spin–orbit coupling mixes them, which can brighten a weak or forbidden transition, though not one that parity forbids, and can shrink the spread between polarisations.", "If this gap lies between the filled and the empty d levels of Pt, excitations within that shell can absorb light far below it.", "The onsets share the error of HSE06's gap. We have no test on such crystals, and in our tests on nine compounds of Pd, Pt or Ir without moments, none an oxide, fluoride or chloride, HSE06 missed the measured gap by 0.3 eV on average, either way.", "Coordinates of k are in the reciprocal axes of the conventional cell.", "The remaining notes are on the crystal's structure and ground state.", "In our tests on compounds of Rh, Ir, Pd, Pt or Au with oxygen or a halogen, the gap in r²SCAN+rVV10 was typically 30 to 50% narrower than HSE06's, which may itself be too wide."], "caution": "Some of these results are doubtful; see the notes after them.", "structure": {"cell": {"a": 12.625, "b": 5.3, "c": 7.425, "beta": 126.05}, "sites": [["Rb", "4i", 0.1897, 0, 0.7651], ["Pt", "2a", 0, 0, 0], ["Se", "4i", 0.428, 0, 0.6576], ["O", "4i", 0.4096, 0, 0.2009], ["O", "8j", 0.113, 0.2465, 0.2477]], "relaxed_in": "r²SCAN+rVV10", "starting_structure": "a calculated one from the Alexandria database"}, "values": {"refractive_index_at_long_wavelengths": 1.86, "electronic_permittivity": 3.48, "refractive_index_at_589_nm": 1.91, "refractive_index_at_589_nm_by_polarisation": {"at 47° from c": 1.82, "at 11° from a": 1.87, "along b": 2.03}, "birefringence_at_long_wavelengths": 0.178, "birefringence_at_589_nm": 0.206, "abbe_number": 26, "onset_of_direct_absorption_at_1_per_μm_eV": 3.76, "onset_above_band_gap_eV": 0.11, "onset_of_direct_absorption_at_10_per_μm_eV": 5.12, "direct_absorption_at_589_nm_per_μm": 0, "efficiency_of_an_ideal_solar_cell_0.5_μm_thick_by_direct_absorption_percent": 0.4}, "ground_state": {"method": "r²SCAN+rVV10", "program": "dft", "energy_above_hull_meV_per_atom": 101, "magnetic_order": "none"}, "notes_on_the_results": {"notes": ["Every transition is moved up by 1.31 eV, which makes the least direct gap 3.69 eV, as in HSE06. The band gap in HSE06 is 3.65 eV, and without phonons nothing is absorbed between the two.", "The transition across r²SCAN+rVV10's least direct gap, at a point near k = (0.96, 0.42, −0.5), is weak: its Kane energy 2|p|²/m is 0.05 eV, as a mean over polarisations. The first transition at that point whose mean Kane energy is 1 eV or more lies 2.02 eV higher.", "Some polarisation reaches 1 per μm at 3.69 eV, and each has done so by 4.73 eV. But they don't all reach it at once until 5.28 eV.", "Up to 11 eV, the mean ε₂, smoothed by 0.1 eV, has 5 peaks, of which the lowest in energy and the most prominent are 0.87 at 4.4 eV, 3.0 at 5.6 eV, 3.0 at 6.4 eV and 3.9 at 7.8 eV.", "Spin–orbit coupling, which is left out, narrows the least direct gap by 0.11 eV, and may move the onsets by as much.", "The remaining notes are on the crystal's structure and ground state.", "The crystal's relaxation moved far from the starting structure."]}, "run_times": {"this_property": ["HSE06 single point with band energies (11 atoms, 45 k-points, bands at 7 k-points): 17 s on 16 vCPUs (Intel Xeon).", "r²SCAN+rVV10 single point with independent-particle optics (11 atoms, 96 k-points, 48-point k-mesh for the optics, 98 bands, k·p interpolation between the k-points): 36 s on 4 vCPUs (Intel Xeon).", "r²SCAN+rVV10 single point with independent-particle optics (11 atoms, 96 k-points, 1 k-point for the optics, 23 empty bands): 29 s on 4 vCPUs (Intel Xeon).", "Together these used 8.9 vCPU-minutes."]}}